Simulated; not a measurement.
{"formula": "Ba2CuSb2", "space_group": "C2/m", "property": "plasma frequency and Fermi velocity", "method": {"name": "r²SCAN+rVV10", "program": "The DFT code and BoltzTraP2 26.3.1", "known_error": "In our tests on 28 metals, its plasma frequencies missed the measured ones by 13% in the median and were mostly too high, most of all in the magnets Fe and FeSn, at 1.7 and 2.6 times the measured."}, "notes": ["BoltzTraP2 interpolated the bands from 12232 irreducible k-points. The sums over the Fermi surface are at 300 K, without spin–orbit coupling. The plasma frequency is Drude's, unscreened. All electrons are taken to have one mean free path λ, which isn't calculated. Correlations that make electrons heavier are left out."], "caution": "Some of these results are doubtful; see the notes after them.", "values": {"plasma_frequency_eV": 0.51, "rms_fermi_velocity_1e5_m_per_s": 2.52, "resistivity_times_mean_free_path_1e-16_ohm_m2": 541, "lowest_plasma_frequency_eV": 0.29, "highest_plasma_frequency_eV": 0.71, "resistivity_times_mean_free_path_along_best_axis_1e-16_ohm_m2": 321, "resistivity_times_mean_free_path_along_worst_axis_1e-16_ohm_m2": null}, "structure": {"cell": {"a": 12.474, "b": 4.623, "c": 12.083, "beta": 109.46}, "sites": [["Ba", "4i", 0.0842, 0, 0.4068], ["Ba", "4i", 0.3095, 0, 0.8579], ["Cu", "4i", 0.4212, 0, 0.1774], ["Sb", "4i", 0.047, 0, 0.9045], ["Sb", "4i", 0.3466, 0, 0.3521]], "relaxed_in": "r²SCAN+rVV10", "starting_structure": "a calculated one from the Alexandria database"}, "ground_state": {"method": "r²SCAN+rVV10", "program": "dft", "energy_above_hull_meV_per_atom": 30, "magnetic_order": "none"}, "notes_on_the_results": {"notes": ["The plasma frequency is 0.71 eV along b, 0.42 at 9° from c and 0.29 at 9° from the normal to the bc plane, with a root mean square of 0.51. On their own k-mesh, these sums have 0.051 states per eV and atom at the Fermi level.", "The resistivity times λ is 321 × 10⁻¹⁶ Ω m² along b, 614 at 11° from c and 1200 at 11° from the normal to the bc plane, with a harmonic mean of 541. A product of over 999 isn't given as a value, since it is only rough, and the k-mesh's noise can make it far too low.", "In this method it has few carriers, whose number rests on a slight overlap of the bands, so these figures are only rough.", "The remaining notes are on the crystal's structure and ground state.", "The ground state's bands, in r²SCAN+rVV10, touch or overlap only slightly, and that functional can close a real gap."]}, "run_times": {"this_property": ["r²SCAN+rVV10 single point with band energies, 20 runs (10 atoms, 180 k-points): from 13 s (bands at 69 k-points) to 84 s (bands at 1,529 k-points) on 16 vCPUs, summing to 16 min.", "BoltzTraP2, band interpolation and Boltzmann transport, 4 runs (10 atoms): from 2 s (3 bands, 69 irreducible k-points) to 8 s (4 bands, 1,412 irreducible k-points) on 4 vCPUs (AMD EPYC), summing to 15 s.", "BoltzTraP2, band interpolation and Boltzmann transport, 2 runs (10 atoms, 4 bands): 36 s (4,236 irreducible k-points) and 14 min (12,232 irreducible k-points) on 32 vCPUs.", "Together these used 12 vCPU-hours."]}}